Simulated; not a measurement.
{"formula": "Y3Ag", "space_group": "P4/mmm", "property": "magnetic ground state among collinear orders", "method": {"name": "r²SCAN", "program": "dft", "known_error": "On metals with no moment on V to Ni or in an f shell in our tests, it told rightly whether a magnet has a net moment or is an antiferromagnet in 4 of 7, gave moments to 7 of 18 that have no magnetic order, and made weak magnets' moments several times too large. Its competing phases and elements may have used any of our builds. Put on one zero, their energies agreed within 0.13 meV per atom in nine of ten, but about one magnetic run in fifty ended in another state."}, "notes": ["The moments are spins alone, and a site's is that within a sphere whose radius is about 0.4 of its atom's shortest bond.", "A label such as Y1 counts that element's sites, in the structure's order.", "The polarisation is averaged over about 0.1 eV.", "r²SCAN can give a metal moments that are too large, or that the real one lacks, and can choose the wrong order."], "caution": "Some of these results are doubtful; see the notes after them.", "values": {"magnetic_order": "ferromagnetic", "kind_of_order_is_decided_in_this_method": false, "net_moment_μB_per_formula_unit": 2.3, "magnetisation_T": 0.23, "site_moments_μB": {"Y1": 0.67, "Y2": 0.27}, "spin_polarisation_at_fermi_level_percent": 41, "list_of_orders": [{"order": "parallel spins", "energy_meV_per_magnetic_atom": 0}, {"order": "spins opposed in all of the Y2–Y2 pairs at 3.62 Å and half at 3.64 Å (0.2 μB on only 2/3 of the Y)", "energy_meV_per_magnetic_atom": 8.0}, {"order": "spins opposed in none of the Y2–Y2 pairs at 3.62 Å and half at 3.64 Å (0.2 μB on only 2/3 of the Y)", "energy_meV_per_magnetic_atom": 22}]}, "structure": {"cell": {"a": 3.639, "c": 8.754}, "sites": [["Y", "1a", 0, 0, 0], ["Y", "2h", 0.5, 0.5, 0.2943], ["Ag", "1b", 0, 0, 0.5]], "relaxed_in": "r²SCAN", "starting_structure": "a calculated one from the Alexandria database"}, "ground_state": {"method": "r²SCAN", "program": "dft", "energy_above_hull_meV_per_atom": 49}, "notes_on_the_results": {"notes": ["By their coarse meshes of k-points, the list's energies can be several meV off.", "The magnetic order is undecided, since the lowest states are too close to rank with confidence. One of them has opposed spins and no net moment, and the values are for another.", "This is the lowest state found from 14 collinear starts. The list's distances and energies, per magnetic atom, are from rougher runs with fewer k-points, on the structure relaxed from parallel spins. With the two compared states relaxed and with the full k-points, the best other state (spins opposed in all of the Y2–Y2 pairs at 3.62 Å, half of Y1–Y1 at 3.64 Å, half of Y2–Y2 at 3.64 Å and all of Y1–Y1 at 5.14 Å) lies 2.4 meV per magnetic atom higher. Most of the moment lies outside the spheres of the atoms that count as magnetic, so these energies aren't couplings between those atoms' spins. The list leaves out further states, from +28 up. The atoms that count as magnetic here are 1/3 of the Y."]}}